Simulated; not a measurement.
{"formula": "Ca4Nb2O9", "space_group": "P2_1/c", "property": "point defect", "of": {"defect": "Sm on Ca's site", "site": ["Ca", "4e", 0.2865, 0.5022, 0.7705]}, "method": {"name": "HSE06 supercell at one k-point, with the atoms held where r²SCAN left them after a search in PBEsol, and corrected for its size, with the 4f electrons of Sm held in the core, as many as Sm³⁺ has", "program": "VASP 6.6.1, with our DFT code for the band gap and the permittivities, and pydefect 0.10.1 for the correction", "known_error": "This sort of defect wasn't checked systematically, but donors' levels deeper than 0.1 eV were 0.3 eV from measured ones on average, and anion vacancies' 0.5 eV; any level at which the 4f shell of Sm gains or loses an electron is missing, and so is any charge that needs one."}, "notes": ["Charges from +1 to −1 were calculated, in a supercell of 120 atoms whose images lie 11.0 Å apart. There, at one mean-value k-point, away from Γ, VASP relaxed ten defect structures with PBEsol, and then, with r²SCAN, the best at each charge that the defect held. A relaxation stops, often at its first step in the second functional, once it is predicted to gain under 4 meV more in the first or 8 meV in the second, and that gain is counted. One that runs out of steps may have up to 50 meV left. The size correction (after Kumagai and Oba) uses a static permittivity of 21 to 51 by axis. Of three sites it is on the one that is lowest at a charge of +1, by 0.18 and 0.47 eV in PBEsol. Its other charges were started only there, and on another site its levels may differ. Of the five sites that Ca has, only three were calculated.", "Only the nearest neighbours are listed, so longer bonds may be left out.", "In such a compound of Nb, HSE06's gap may be too wide as well as too narrow, and the levels' depths err with it.", "The remaining notes are on the crystal's structure and ground state.", "In a wide-gap oxide of Ti, V, Nb, Ta, Mo or W, the gap in r²SCAN is typically 0 to 15% below the measured edge of absorption, by our tests."], "caution": "Some of these results are doubtful; see the notes after them.", "structure": {"cell": {"a": 9.82, "b": 5.522, "c": 17.049, "beta": 123.98}, "sites": [["Ca", "2a", 0, 0, 0], ["Ca", "2d", 0.5, 0, 0.5], ["Ca", "4e", 0.0449, 0.0204, 0.3917], ["Ca", "4e", 0.2865, 0.5022, 0.7705], ["Ca", "4e", 0.3776, 0.0165, 0.0738], ["Nb", "4e", 0.1768, 0.5103, 0.3371], ["Nb", "4e", 0.3301, 0.5082, 0.1621], ["O", "4e", 0.0474, 0.7005, 0.7502], ["O", "4e", 0.1244, 0.616, 0.4246], ["O", "4e", 0.1714, 0.1699, 0.5515], ["O", "4e", 0.1995, 0.7019, 0.6291], ["O", "4e", 0.2232, 0.0926, 0.7342], ["O", "4e", 0.2636, 0.2096, 0.4026], ["O", "4e", 0.3798, 0.6778, 0.3989], ["O", "4e", 0.4435, 0.6183, 0.1066], ["O", "4e", 0.479, 0.2133, 0.2175]], "relaxed_in": "r²SCAN", "starting_structure": "a calculated one from the Materials Project"}, "values": {"host_band_gap_eV": 4.95, "stable_charges": [1, 0], "further_charges_may_be_stable": true, "transition_levels": [{"charges": "+1/0", "above_valence_band_eV": 4.54, "below_conduction_band_eV": 0.4}]}, "ground_state": {"method": "r²SCAN", "program": "our DFT code", "energy_above_hull_meV_per_atom": 0, "magnetic_order": "none"}, "notes_on_the_results": {"notes": ["VASP then ran HSE06 on three of the defect's structures and on the perfect cell, with the atoms held. Those are the states that were stable in r²SCAN or might become so, and the hybrid hasn't tested any other charge. The valence-band top is the perfect cell's highest level, moved by r²SCAN's step from its k-point to the true top, and the gap of 4.9 eV is HSE06's by our DFT code.", "As the Fermi level rises through the gap, the defect's charge goes from +1 to 0. (+1/0) lies 4.54 eV above the valence-band top and 0.40 eV below the conduction-band bottom. No negative state was found to be stable in the gap (but no starting structure put a second electron into the first one's distortion).", "Counting from the valence-band top, the study from r²SCAN's energies, in the same gap, has (+1/0) at 4.35 eV. That study's energy at a charge of 0 isn't plain r²SCAN's, whose self-interaction tends to spread a carrier. The trapped electron's energy is taken from its orbital, as calculated in the same structure without that carrier.", "At a charge of +1, it has 8 O at 2.32 to 2.66 Å, where Ca had 8 O at 2.33 to 2.78 Å. At a charge of 0, with one unpaired electron and 73% of the atoms' spin on one Nb, it has 8 O at 2.31 to 2.64 Å, where Ca had 8 O at 2.33 to 2.78 Å.", "With self-interaction taken out, the study in r²SCAN traps an electron 0.60 eV from the conduction-band bottom, at a charge of 0. Methods can differ by half an eV or more on such a carrier, even on one structure.", "The 4f electrons of Sm are held in the core, so any band edge, level or trapping that they would bring is left out. At a charge of −1 the extra electrons spread widely from each of the search's usual starting structures that settled in PBEsol, whose conduction band lies too low. So four distorted starting structures were relaxed again at a k-point where that band lies 0.09 eV higher. None gave a settled structure with those electrons localised in the gap. A DX centre isn't ruled out."]}, "run_times": {"this_property": ["Our DFT code, r²SCAN single point (60 atoms, 16 k-points): 16 s on 16 vCPUs (AMD EPYC).", "Our DFT code, HSE06 single point with band energies (60 atoms, 8 k-points, bands at 4 k-points): 5.8 min on 32 vCPUs (AMD EPYC).", "Our DFT code, r²SCAN single point with band energies (60 atoms, 30 k-points, bands at 4 k-points): 19 s on 16 vCPUs (AMD EPYC).", "Our DFT code, r²SCAN DFPT Γ-point phonons, permittivity and Born charges with their ground state (60 atoms, 16 k-points, further k-points of its own for the field's response): 6.7 min on 16 vCPUs (AMD EPYC).", "pydefect, finite-size charge corrections, 19 runs: 2 to 5 s each on 4 vCPUs (AMD EPYC), summing to 65 s.", "Its runs, timed or not, include those on the perfect crystal, and the semilocal search for the defect's structures."]}}